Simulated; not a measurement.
{"property": "adsorption energy", "adsorbate": "SiMeCl3", "adsorbate_name": "trichloro(methyl)silane", "adsorbate_formula": "CH3Cl3Si", "surface": "bare Mo(110)", "series": ["Adsorption of the methylchlorosilanes on bare Mo(110), changing the number of Cl", "Adsorption of SiMeCl3 on the close-packed faces of bare metals, changing the metal", "Adsorption of SiMeCl3 on the metals, nitrides and oxides that meet in selective deposition, changing the surface"], "definition": "The energy of the slab with one adsorbate, less those of the relaxed clean slab and the free adsorbate, so that a negative one means binding. It has no zero-point, thermal or spin–orbit term.", "method": "Plane-wave PAW DFT, with a dipole correction and Gaussian smearing of 0.2 eV, extrapolated to none. r²SCAN+rVV10 relaxed the slabs at a cutoff of 570 eV with a Γ-centred 3×3 mesh. rev-vdW-DF2 and vdW-DF2 each relaxed the lowest structure and its references again, with no search of its own (so a looser form may be lower in it) and with the slab scaled to its own lattice, at 510 eV (570 for vdW-DF2). The free adsorbate is in a box, at Γ with 0.01 eV of smearing. The DFT code's cutoffs are the middle of a smooth edge, and its single points have its search for lower electronic states. The slab's runs have no spin.", "slab": "The slab was cut from the bulk crystal, with 4 atomic layers. The lowest 2 are held at the bulk's places. Its cell has 64 Mo, and one adsorbate on one side, which is 0.89 per nm².", "search": "The learned potential PET-MAD with D3 and another learned potential proposed poses from 240 starts and 48 further moves. DFT took a few steps in 11 trials, and went on to relax 6. The search was for the whole molecule, and didn't look for its reactions, whose products may lie much lower. Starts were put in contact, so a barrier may lie between the gas and a structure here.", "known_errors": "Against 16 measured energies of NH₃ and small organic molecules on Cu, Ag, Au and Pt, r²SCAN+rVV10 failed our check. It missed them by 0.22 eV on average (31% of their mean), always binding too strongly, and changes between like cases by 0.22 eV (42%). The other methods' errors in the energies were 11% in rev-vdW-DF2, 34% in vdW-DF2 and 55% in RPBE (4 cases). None of those adsorbates had Cl or Si. Against the RPA on its own structures, on Cu, Ru, Mo and TiN, r²SCAN+rVV10 bound molecules more strongly by 0.42 eV on average (44%, in 38 cases), and atoms and radicals by 0.45 eV (12%, in 17). rev-vdW-DF2 did so by 21% and 13%. In 70 random cases, two searches that were at least as thorough as this one differed by over 0.05 eV in five (by up to 1.2 eV, or about 50%), and in a sixth only one of them found a minimum with the molecule whole. So a lower structure is missed in a few per cent or more. In 25 cases, 1.3 to 2 times the area moved the energy by 0.02 eV on average (1%), and 0.19 at most. On ten metallic faces two more held layers moved CO's and O's energies by 0.06 eV on average (2%), and by 0.13 at most.", "adsorption_energy_eV": {"r²SCAN+rVV10": -0.81, "rev-vdW-DF2": -0.7, "vdW-DF2": -0.42}, "agreement": "The 3 functionals agree on the sign. They span 0.39 eV, or 48% of r²SCAN+rVV10's value.", "lower_product_from_another_start": {"about": "So in r²SCAN+rVV10 the whole adsorbate is at best metastable. The barrier to this wasn't calculated and may be high, and other products may lie lower.", "binding": "It is split into CH3Si (bonded to the surface's Mo) and 3 × Cl (bonded to the surface's Mo). Within the adsorbate 3 Si–Cl bonds opened.", "energy_from_the_same_zero_eV": {"r²SCAN+rVV10": -5.76, "rev-vdW-DF2": -5.31, "vdW-DF2": -4.04}}, "log10_of_the_desorption_rate_per_s": {"about": "Only an estimate, which takes the binding energy for the barrier. Its prefactor of 1e16 per second is assumed, and could be off by two or three powers of ten. Each 0.1 eV of error in the energy is about another, and r²SCAN+rVV10 mostly binds too strongly, so the true rate is probably higher, and may lie outside the range. A reaction may come first.", "150 °C": {"r²SCAN+rVV10": 6, "range_over_the_functionals": [6, 11]}, "300 °C": {"r²SCAN+rVV10": 9, "range_over_the_functionals": [9, 12]}}, "in_r²SCAN+rVV10": {"geometry": {"about": "A bond here is a distance within 0.4 Å of the sum of two covalent radii, or 0.3 Å with H.", "binding": "2 of its Cl are each bonded to 1 Mo of the surface.", "bonds_to_the_surface": {"adsorbate Cl (which had bonds to 1 Si) to surface Mo": {"ang": [2.72, 2.72], "bond_index_ICOBI": [0.18, 0.18]}}, "height_of_its_lowest_Cl_over_the_outermost_Mo_ang": 2.78, "its_most_changed_bonds_free_and_adsorbed_ang": {"Si–Cl": [[2.039, 2.076], [2.04, 2.075], [2.04, 2.033]], "Si–C": [[1.838, 1.829]], "C–H": [[1.091, 1.097], [1.091, 1.092], [1.091, 1.092]]}, "largest_move_in_the_slab_but_for_H_ang": {"Mo": 0.07}, "shortest_distance_to_its_periodic_images_ang": 7.15}, "parts_of_the_energy_eV": {"straining_the_slab": 0.07, "straining_the_adsorbate": 0.04, "joining_the_two_in_those_shapes": -0.92}, "rVV10's_term_within_the_whole_eV": -0.48, "bader_charges_e": {"net_on_the_adsorbate's_atoms": -0.1, "at_its_closest_bonds_before_and_after": {"adsorbate Cl (which had bonds to 1 Si)": [-0.78, -0.8], "surface Mo": [-0.07, 0.05]}}, "dipole_of_the_free_adsorbate_debye": 1.95, "work_function_clean_and_covered_eV": [4.74, 3.91], "d_band_centre_of_the_clean_site_from_the_fermi_level_eV": {"Mo": -0.22}, "other_relaxed_structures": [{"binding": "3 of its Cl are each bonded to 1 Mo of the surface.", "closest_bonds": ["adsorbate Cl (which had bonds to 1 Si) to surface Mo, 2.77 Å", "adsorbate Cl (which had bonds to 1 Si) to surface Mo, 2.77 Å"], "energy_from_the_same_zero_eV": -0.8}, {"binding": "2 of its Cl are each bonded to 1 Mo of the surface.", "closest_bonds": ["adsorbate Cl (which had bonds to 1 Si) to surface Mo, 2.74 Å", "adsorbate Cl (which had bonds to 1 Si) to surface Mo, 2.76 Å"], "energy_from_the_same_zero_eV": -0.77}], "structure": {"about": "In Å, from the slab's nearest atom, with z along the outward normal.", "cell_ang": [[10.891, 0.0, 0.0], [-3.63, 10.268, 0.0], [0.0, 0.0, 28.0]], "adsorbate": ["Si -1.38 -0.95 3.66", "C -2.88 0.10 3.67", "H -2.66 1.04 4.19", "H -3.68 -0.42 4.20", "H -3.22 0.34 2.66", "Cl 0.22 -0.03 2.71", "Cl -1.72 -2.77 2.71", "Cl -0.76 -1.40 5.54"], "nearest_atoms_of_the_slab": ["Mo 0.00 0.00 0.00", "Mo -1.82 -2.58 0.00", "Mo -2.74 0.00 -0.10", "Mo -5.44 -0.01 -0.07", "Mo -3.63 2.56 -0.07", "Mo -0.90 -5.16 -0.08", "Mo 2.74 0.00 -0.08", "Mo 0.93 -2.59 -0.10", "Mo -0.91 2.57 -0.08", "Mo -4.55 -2.58 -0.08"]}}, "as_the_other_functionals_relaxed_it": {"rev-vdW-DF2": {"lattice_longer_by_percent": 0.1, "bond_from_its_Cl_to_Mo_ang": 2.71}, "vdW-DF2": {"lattice_longer_by_percent": 2.7, "binding": "No atom of it is within bonding distance of the surface, and it has no ordinary hydrogen bond.", "distance_from_its_Cl_to_Mo_ang": 3.29}}, "orbital_levels_from_the_vacuum_eV": {"about": "An empty level within 1.2 eV of the vacuum is left out.", "r²SCAN+rVV10": {"free_adsorbate": {"highest_filled": -8.11}}}, "runs_below": "They are those on the slab with its adsorbate, and any that ran out of memory. The references' had like inputs, and are left out with their warnings. The first steps were stopped after six on purpose, which the DFT code can call a failure.", "run_times": ["relaxations with a learned potential, and not DFT (72 atoms): 24 s on one shared H100.", "search for poses with the learned potential PET-MAD-S 1.6.0 and D3 (72 atoms): 455 s on 16 vCPUs (Intel Xeon).", "r²SCAN+rVV10 first steps from several poses in the DFT code, 4 runs (72 atoms): 1,744 to 6,543 s each on 8 vCPUs (AMD EPYC, Intel Xeon).", "r²SCAN+rVV10 relaxation, 5 runs (72 atoms): 264 to 1,202 s each on 8 vCPUs (AMD EPYC, Intel Xeon).", "run in the DFT code that needed more memory, 2 runs: 310 to 659 s each on 8 vCPUs (AMD EPYC).", "r²SCAN+rVV10 single point (72 atoms): 577 s on 16 vCPUs (AMD EPYC).", "r²SCAN+rVV10 single point, 3 runs (72 atoms): 497 to 1,060 s each on 8 vCPUs (AMD EPYC, Intel Xeon).", "rev-vdW-DF2 relaxation, 2 runs (72 atoms): 879 to 1,485 s each on 8 vCPUs (Intel Xeon).", "rev-vdW-DF2 single point, 2 runs (72 atoms): 142 to 144 s each on 8 vCPUs (AMD EPYC, Intel Xeon).", "vdW-DF2 relaxation, 2 runs (72 atoms): 1,071 to 2,425 s each on 8 vCPUs (AMD EPYC, Intel Xeon).", "vdW-DF2 single point, 2 runs (72 atoms): 270 to 509 s each on 16 vCPUs (Intel Xeon)."]}